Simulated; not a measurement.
{"property": "how strain changes a point defect's energies", "host": "L1₂ Al3Sc", "formula": "Al3Sc", "defect": "Pd on a site of Sc", "symbol": "Pd_Sc", "method": "Plane-wave PAW DFT, in a supercell of 108 sites with 6×6×6 k-points, Methfessel–Paxton smearing of 0.2 eV and the defect's own symmetry, at 0 K and without vibrations, dispersion or spin–orbit coupling. It started on that site and was rattled and relaxed, and no other site was searched. PBEsol relaxed the atoms to 0.005 eV/Å without strain, and to 0.01 at each strain of the series. r²SCAN and RPBE each moved the atoms again, without strain. Each method has its own lattice and elastic constants, and its cutoff's middle is 390 eV in PBEsol, 450 eV in r²SCAN and 390 eV in RPBE. Each relaxed cell was searched for lower electronic states of that symmetry. A strained one starts from the unstrained structure and magnetic order, so another form may come lower under strain. Dipoles come from the stress less the perfect supercell's, averaged over the defect's own symmetry.", "known_error": "On about 4×4×4 k-points the main method (PBEsol, or RPBE in Fe, Co and Ni) missed 63 measured volumes of solutes and vacancies in elemental metals by just over 25% of their mean size on average, with every clear sign right, which narrowly fails a mark that was set beforehand. It was worst in iron and for both vacancies that were checked, whose contractions came out about twice the measured ones. No compound was checked. The series' departures from straight lines depend on the k-mesh, and are unsure.", "definitions": "Strain and stress are positive in tension. The conventional cell's a lies along x and its b in the plane of x and y, and tensors are listed as xx, yy, zz, yz, xz and xy. The elastic dipole is minus the formation energy's slope in the strain, with the atoms' chemical potentials fixed. The relaxation volume is that energy's slope in the pressure, where 1 Å³ is 6.24 meV/GPa. It's the crystal's change of volume at a fixed number of sites. An atom's listed neighbours are only its nearest, and may leave out bonds that are over about a tenth longer. Under biaxial strain the crystal is a film on the named plane with a free face, and under uniaxial stress a bar along the named direction with free sides, both by linear elasticity. Slopes are for the printed orientation under each equivalent plane or direction. The series takes at each sign the one that lowers the energy most, as if the defect could turn.", "notes": [], "host_crystal": {"space_group": "Pm-3m", "a_b_c_Å": {"PBEsol": [4.071, 4.071, 4.071], "r²SCAN": [4.086, 4.086, 4.086], "RPBE": [4.138, 4.138, 4.138]}, "volume_per_atom_Å3": {"PBEsol": 16.87, "r²SCAN": 17.06, "RPBE": 17.71}, "bulk_modulus_GPa": {"PBEsol": 92, "r²SCAN": 94, "RPBE": 83}, "elastic_constants_in_PBEsol_GPa": {"C11": 192, "C12": 42, "C44": 78}}, "structure_in_PBEsol": {"point_group_within_0.04_Å": "4mm", "in_words": "One Pd has 4 Al at 2.52 Å and 4 Al at 2.87 Å, and lies 0.65 Å from a site of Sc, which in the perfect crystal has 12 neighbours at a mean 2.88 Å.", "nearest_atoms_Å": ["Pd 0.00 0.00 0.00", "Al 0.00 1.42 2.08", "Al 2.08 1.42 0.00", "Al 0.00 1.42 -2.08", "Al -2.08 1.42 0.00", "Al 1.97 -0.65 1.97", "Al 1.97 -0.65 -1.97", "Al -1.97 -0.65 1.97", "Al -1.97 -0.65 -1.97"]}, "Bader_charges_and_volumes_in_PBEsol": "Pd -2.08 e and 25.4 Å³; the perfect host's Al -0.36 e and 18.4 Å³; the perfect host's Sc +1.09 e and 12.2 Å³", "elastic_dipole_eV": {"PBEsol": [-1.7, 1.4, -1.7, 0.0, 0.0, 0.0], "r²SCAN": [-1.9, 1.3, -1.9, 0.0, 0.0, 0.0], "RPBE": [-1.4, 1.7, -1.4, 0.0, 0.0, 0.0]}, "relaxation_volume_Å3": {"PBEsol": -1.1, "r²SCAN": -1.5, "RPBE": -0.7}, "slopes_of_the_formation_energy": {"meV_per_%_of_biaxial_strain": {"(0 0 1), (1 0 0)": {"PBEsol": -5, "r²SCAN": -2, "RPBE": -9}, "(0 1 0)": {"PBEsol": 39, "r²SCAN": 44, "RPBE": 34}}, "meV_per_%_of_strain_under_uniaxial_stress": {"[1 0 0], [0 0 1]": {"PBEsol": 16, "r²SCAN": 18, "RPBE": 14}, "[0 1 0]": {"PBEsol": -20, "r²SCAN": -20, "RPBE": -22}}}, "agreement_of_the_methods": "Each of the defect's volumes and slopes has 3 methods. Of the 5 that aren't close to zero, they agree on every sign, and their range is a median 23% of the largest size.", "series_in_PBEsol": {"hydrostatic_pressure": {"volume_change_%": [-1.5, 0.0, 1.5], "pressure_GPa": [1.42, 0.0, -1.33], "defect": {"change_in_formation_energy_meV": [-12, 0, 8], "mean_distance_from_Pd_to_its_4_nearest_Al_Å": [2.522, 2.517, 2.514]}}, "biaxial_strain_on_(0 0 1)_unless_another_is_named": {"strain_%": [-2.0, -1.0, 0.0, 1.0, 2.0], "stress_GPa": [-4.75, -2.26, 0.0, 2.05, 3.88], "volume_change_per_unit_strain": 1.56, "defect": {"plane": ["(0 1 0)", "(0 1 0)", null, "(0 0 1)", "(0 0 1)"], "change_in_formation_energy_meV": [-106, -46, 0, -14, -43], "mean_distance_from_Pd_to_its_4_nearest_Al_Å": [2.512, 2.515, 2.517, 2.511, 2.509]}}, "uniaxial_stress_along_[1 0 0]_unless_another_is_named": {"strain_%": [-1.0, 0.0, 1.0], "stress_GPa": [-1.79, 0.0, 1.74], "volume_change_per_unit_strain": 0.64, "defect": {"direction": ["[1 0 0]", null, "[0 1 0]"], "change_in_formation_energy_meV": [-20, 0, -26], "mean_distance_from_Pd_to_its_4_nearest_Al_Å": [2.516, 2.517, 2.511]}}}, "run_times": ["PBEsol relaxation, in the DFT code (108 atoms): 22 s on 32 vCPUs (AMD EPYC).", "PBEsol relaxation and search for lower states of the perfect supercell, in the DFT code (108 atoms): 32 s on 32 vCPUs (AMD EPYC).", "PBEsol relaxation and search for lower states, in the DFT code (108 atoms): 324 s on 32 vCPUs (AMD EPYC 9755).", "PBEsol relaxations and searches for lower states under strain of the perfect supercell, in the DFT code, 5 runs (108 atoms): 64 to 226 s each on 32 vCPUs (AMD EPYC).", "PBEsol relaxations and searches for lower states under strain, in the DFT code, 3 runs (108 atoms): 548 to 976 s each on 32 vCPUs (AMD EPYC, AMD EPYC 9755, Intel Xeon).", "r²SCAN relaxation and search for lower states of the perfect supercell, in the DFT code (108 atoms): 53 s on 32 vCPUs (AMD EPYC).", "r²SCAN relaxation and search for lower states, in the DFT code (108 atoms): 260 s on 32 vCPUs (AMD EPYC).", "RPBE relaxation and search for lower states of the perfect supercell, in the DFT code (108 atoms): 46 s on 32 vCPUs (AMD EPYC).", "RPBE relaxation and search for lower states, in the DFT code (108 atoms): 130 s on 32 vCPUs (AMD EPYC)."]}